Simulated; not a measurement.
{"formula": "Rh3PtGa2", "space_group": "P2/m", "property": "Bader charges", "method": {"name": "r²SCAN, with Bader's analysis of the density", "program": "our DFT code", "known_error": "In our tests on over 100 crystals, our DFT code's and VASP's mean charges of an element differed by 0.01 e in the median, and by about 0.3 e at most, in perchlorates, where our DFT code's match a calculation with all the electrons."}, "notes": ["Sites are numbered by element in the order of the structure's list, and are given only where an element's atoms differ by 0.05 e or more.", "A Bader charge is not an oxidation state: in a salt it's usually smaller, and in an alloy it also counts how the atoms share the space.", "Our own script averages the atoms' charges, and gives any maximum of the density on a bond between two like atoms of a non-metal or metalloid to those atoms.", "Electrons between the atoms, as in an electride, count as an atom's unless the density has a maximum there.", "The values leave out spin–orbit coupling."], "structure": {"cell": {"a": 4.539, "b": 2.849, "c": 6.55, "beta": 98.6}, "sites": [["Rh", "1a", 0, 0, 0], ["Rh", "2m", 0.2742, 0, 0.6463], ["Pt", "1e", 0.5, 0.5, 0], ["Ga", "2n", 0.2127, 0.5, 0.321]], "relaxed_in": "r²SCAN", "starting_structure": "a calculated one from the Alexandria database"}, "values": {"mean_charges_e": {"Rh": -0.32, "Pt": -0.42, "Ga": 0.69}, "charges_of_unlike_sites_e": {"Rh1": -0.2, "Rh2": -0.38}, "mean_basin_volumes_Å3": {"Rh": 15.2, "Pt": 16.4, "Ga": 10.8}}, "ground_state": {"method": "r²SCAN", "program": "our DFT code", "energy_above_hull_meV_per_atom": 15, "magnetic_order": "none"}, "notes_on_the_results": {"notes": ["The remaining notes are on the crystal's structure and ground state.", "The crystal lies 15 meV per atom above another structure of this formula, one from Alexandria in space group Pmc2_1."]}, "run_times": {"this_property": ["Our DFT code, r²SCAN single point with Bader charges (6 atoms, 1,056 k-points): 75 s on 4 vCPUs (Intel Xeon)."]}}